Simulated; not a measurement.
{"formula": "Ca7Ag3N2", "space_group": "Cmmm", "property": "Bader charges", "method": {"name": "r²SCAN, with Bader's analysis of the density", "program": "our DFT code", "known_error": "In our tests on over 100 crystals, our DFT code's and VASP's mean charges of an element differed by 0.01 e in the median, and by about 0.3 e at most, in perchlorates, where our DFT code's match a calculation with all the electrons."}, "notes": ["Sites are numbered by element in the order of the structure's list, and are given only where an element's atoms differ by 0.05 e or more.", "A Bader charge is not an oxidation state: in a salt it's usually smaller, and in an alloy it also counts how the atoms share the space.", "Our own script averages the atoms' charges, and gives any maximum of the density on a bond between two like atoms of a non-metal or metalloid to those atoms.", "Electrons between the atoms, as in an electride, count as an atom's unless the density has a maximum there."], "structure": {"cell": {"a": 4.856, "b": 24.204, "c": 4.799}, "sites": [["Ca", "2a", 0, 0, 0], ["Ca", "4i", 0, 0.1979, 0], ["Ca", "4i", 0, 0.3997, 0], ["Ca", "4j", 0, 0.1, 0.5], ["Ag", "2c", 0.5, 0, 0.5], ["Ag", "4j", 0, 0.2882, 0.5], ["N", "4i", 0, 0.1018, 0]], "relaxed_in": "r²SCAN", "starting_structure": "a calculated one, made by putting other elements into a structure from the Materials Project or the Crystallography Open Database and relaxing it with the learned potential PET-OMat"}, "values": {"mean_charges_e": {"Ca": 1.32, "Ag": -1.7, "N": -2.08}, "charges_of_unlike_sites_e": {"Ag1": -2.07, "Ag2": -1.51}, "mean_basin_volumes_Å3": {"Ca": 15.6, "Ag": 44.2, "N": 20.3}}, "ground_state": {"method": "r²SCAN", "program": "our DFT code", "energy_above_hull_meV_per_atom": 42, "magnetic_order": "none"}, "run_times": {"this_property": ["Our DFT code, r²SCAN single point with Bader charges (12 atoms, 360 k-points): 11 s on 16 vCPUs (AMD EPYC)."]}}